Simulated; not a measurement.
{"formula": "C18H8O2S2", "space_group": "P2_1/c", "property": "spin–orbit splittings at the band edges", "method": {"name": "r²SCAN with spin–orbit coupling", "program": "dft", "known_error": "In our tests on 11 semiconductors with no atom heavier than tellurium, r²SCAN's split-off energies were typically 5% under the measured ones (in Carrier and Wei, arXiv:cond-mat/0403409), while its gaps are usually too narrow, and its spin splittings have had only one test against measurement (Sakano et al., arXiv:1205.3005)."}, "notes": ["The bands, and so the gap, were made self-consistent with spin–orbit coupling, with no atom moved.", "The crystal has an inversion, which with time reversal keeps every level twofold, so no band's spins are split.", "Coordinates of k are in the reciprocal axes of the conventional cell."], "caution": "The crystal's structure or ground state is in some doubt; see the notes after the results.", "values": {"r²SCAN_gap_without_the_coupling_eV": 1.31, "r²SCAN_gap_with_the_coupling_eV": 1.31, "valence_top_at": "near k = (0, 0.48, 0.02)", "conduction_bottom_at": "zone-boundary point k = (0.5, 0, 0)", "valence_spin_splitting_meV": 0, "valence_spin_splitting_coefficient_α_eV_Å": 0, "conduction_spin_splitting_meV": 0, "conduction_spin_splitting_coefficient_α_eV_Å": 0}, "structure": {"cell": {"a": 6.242, "b": 5.319, "c": 18.718, "beta": 97.91}, "sites": [["C", "4e", 0.0353, 0.0563, 0.1167], ["C", "4e", 0.0452, 0.1754, 0.8566], ["C", "4e", 0.0893, 0.686, 0.4402], ["C", "4e", 0.1008, 0.7192, 0.1979], ["C", "4e", 0.2387, 0.1193, 0.152], ["C", "4e", 0.2505, 0.2648, 0.8869], ["C", "4e", 0.2886, 0.594, 0.4691], ["C", "4e", 0.3709, 0.1334, 0.9416], ["C", "4e", 0.4131, 0.7318, 0.5295], ["H", "4e", 0.0266, 0.6441, 0.9616], ["H", "4e", 0.0862, 0.5468, 0.2273], ["H", "4e", 0.3161, 0.0635, 0.3676], ["H", "4e", 0.3363, 0.2207, 0.6414], ["O", "4e", 0.3389, 0.5794, 0.0553], ["S", "4e", 0.3255, 0.6, 0.7149]], "relaxed_in": "r²SCAN+rVV10", "starting_structure": "a measured one from the Crystallography Open Database"}, "ground_state": {"method": "r²SCAN+rVV10", "program": "dft", "energy_above_hull_meV_per_atom": 233, "magnetic_order": "none"}, "notes_on_the_results": {"notes": ["Without the coupling, neither edge is a threefold level that lies clear of the other bands, so no split-off energy is given.", "The remaining notes are on the crystal's structure and ground state.", "In our tests on crystals of molecules, so narrow a gap in r²SCAN+rVV10 was typically 25 to 40% narrower than HSE06's, which may itself be too narrow."]}, "run_times": {"this_property": ["r²SCAN single point, 2 runs (60 atoms): 8 s (18 k-points) and 10 s (60 k-points) on 16 vCPUs.", "r²SCAN single point with band energies, 3 runs (60 atoms, 18 k-points): from 10 s (bands at 37 k-points) to 37 s (bands at 69 k-points) on 16 vCPUs, summing to 66 s.", "r²SCAN+SOC single point with band energies (60 atoms, 18 k-points, with a search for the band edges over many further k-points): 29 s on 16 vCPUs (AMD EPYC).", "Together these used 30 vCPU-minutes."]}}